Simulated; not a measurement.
{"formula": "Ni4PdSe8", "space_group": "C2/m", "property": "optical response and colour of a metal", "method": {"name": "r²SCAN", "program": "dft", "known_error": "In our tests on 21 metals, its reflectance near 633 nm missed the measured one by 4 percentage points in the median, but by 19 to 28 in copper, TiN and AuAl₂, and in an earlier test by 38 in VN."}, "notes": ["The spectrum is that of independent particles, without local fields or spin–orbit coupling. The free electrons' damping isn't calculated, but taken as 0.1 eV. The transitions between bands are smeared by 0.1 eV, and their lifetimes, which would smooth peaks and dips, are left out.", "A reflectance is a flat surface's at normal incidence, and the colour is that of its mirror reflection in daylight. They and ε are means over polarisations. The film is free-standing and has that mean ε, and the sunlight is AM1.5G. The sphere is far smaller than the wavelength, and a value for a range is a mean over photon energy.", "The lowest plasmon is taken as the first energy at which ε₁ rises through zero with an ε₂ under 2, or under 5 if that zero is sharp. The strongest peak of energy loss can lie far higher. Over 8 eV ε₁ often grazes zero, so the plasmon can be many eV wide, and another zero could have counted. Its energy hasn't been tested against measurement."], "structure": {"cell": {"a": 11.122, "b": 7.123, "c": 8.254, "beta": 131.43}, "sites": [["Ni", "4g", 0, 0.2611, 0], ["Ni", "4i", 0.2595, 0, 0.5075], ["Pd", "2c", 0, 0, 0.5], ["Se", "4i", 0.0221, 0, 0.8338], ["Se", "4i", 0.4691, 0, 0.1694], ["Se", "8j", 0.222, 0.2518, 0.6712]], "relaxed_in": "r²SCAN", "starting_structure": "a calculated one from the Alexandria database"}, "values": {"unscreened_plasma_energy_of_free_electrons_eV": 2.97, "least_unscreened_plasma_energy_over_polarisations_eV": 2.72, "polarisation_of_plasmon_and_onset": "in the direction in which the crystal conducts best", "lowest_plasmon_eV": 20.21, "interband_onset_eV": null, "reflectance_percent": {"450 nm": 52, "550 nm": 57, "633 nm": 61, "650 nm": 62}, "permittivity_at_633_nm": {"ε1": -7.5, "ε2": 17}, "interband_ε2": {"0.5 eV": 69, "0.75 eV": 45, "1 eV": 36, "1.25 eV": 30, "1.5 eV": 28, "2 eV": 16, "3 eV": 7.5, "5 eV": 4.1}, "plasmonic_quality_−ε1/ε2_at_633_nm": 0.45, "colour_CIELAB": {"L*": 81, "a*": 1, "b*": 5, "C*": 5}, "sunlight_absorbed_by_an_opaque_piece_percent": 40, "daylight_through_a_10_nm_film_percent": 30, "width_of_hyperbolic_range_eV": 0.0, "absorption_of_a_small_sphere_in_water_um2_per_um3": {"400 to 700 nm": 24, "700 to 1350 nm": 5.0}, "mean_interband_ε2_from_800_to_2500_nm": 39}, "ground_state": {"method": "r²SCAN", "program": "dft", "energy_above_hull_meV_per_atom": 26, "magnetic_order": "none"}, "notes_on_the_results": {"notes": ["The free electrons' plasma energy is 2.97 eV (3.2 along b, 3.0 at 26° from a and 2.7 at 15° from c). The plasmon is given for light polarised in the direction in which the crystal conducts best. That polarisation's ε₁ first rises through zero at 5.37 eV, but with an ε₂ of 3.2 that is too damped to count as a plasmon. With such a loss a zero counts only if its width is under a fifth of its energy, and this one's width is 2.77 eV. The lowest zero that is sharp, or has little loss, is the plasmon at 20.21 eV.", "For light polarised in the direction in which the crystal conducts best, the ε₂ of the transitions between bands is already over 1 at 0.3 eV, the lowest energy that is looked at, so no onset is given. A clear window, in which it stays under 1 just above the plasmon, is looked for only where the plasmon lies under 5 eV.", "At 633 nm, depending on the polarisation, the reflectance runs from 58 to 64%, a contrast of 5 points by the unrounded values.", "Between 0.5 and 5 eV, a small sphere of it in water absorbs with its most prominent peak at 4.76 eV, where its cross-section for each volume is 83 μm² per μm³ and ε is −1.2 + 4.5i for the polarisation that absorbs most. The sphere's plasmon needs ε₁ near −3.5 and a small ε₂.", "From 3.17 eV to 4.01 eV, ε₁ is negative for one polarisation and positive for another, and that is the widest of several such stretches. But to count as hyperbolic it has to be larger in size than ε₂ in both, and no such range is 0.05 eV wide. Within that stretch it comes nearest at 3.64 eV, where ε is −1.9 + 6.2i along b and 1.7 + 7.3i at 6° from a."]}, "run_times": {"this_property": ["r²SCAN single point with independent-particle optics (13 atoms, 252 k-points, 208 bands, k·p interpolation between the k-points): 3.4 min on 16 vCPUs (Intel Xeon)."]}}